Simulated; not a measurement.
{"formula": "Pd4SnTe5", "space_group": "C2/m", "property": "optical response and colour of a metal", "method": {"name": "r²SCAN+rVV10", "program": "dft", "known_error": "In our tests on 21 metals, its reflectance near 633 nm missed the measured one by 4 percentage points in the median, but by 19 to 28 in copper, TiN and AuAl₂, and in an earlier test by 38 in VN."}, "notes": ["The spectrum is that of independent particles, without local fields or spin–orbit coupling. The free electrons' damping isn't calculated, but taken as 0.1 eV. The transitions between bands are smeared by 0.1 eV, and their lifetimes, which would smooth peaks and dips, are left out.", "A reflectance is a flat surface's at normal incidence, and the colour is that of its mirror reflection in daylight. They and ε are means over polarisations. The film is free-standing and has that mean ε, and the sunlight is AM1.5G. The sphere is far smaller than the wavelength, and a value for a range is a mean over photon energy.", "The lowest plasmon is taken as the first energy at which ε₁ rises through zero with an ε₂ under 2, or under 5 if that zero is sharp. The strongest peak of energy loss can lie far higher. Over 8 eV ε₁ often grazes zero, so the plasmon can be many eV wide, and another zero could have counted. Its energy hasn't been tested against measurement."], "values": {"unscreened_plasma_energy_of_free_electrons_eV": 3.71, "least_unscreened_plasma_energy_over_polarisations_eV": 2.53, "polarisation_of_plasmon_and_onset": "in the direction in which the crystal conducts best", "lowest_plasmon_eV": 16.58, "interband_onset_eV": null, "reflectance_percent": {"450 nm": 56, "550 nm": 60, "633 nm": 60, "650 nm": 60}, "permittivity_at_633_nm": {"ε1": -5.0, "ε2": 21}, "interband_ε2": {"0.5 eV": 48, "0.75 eV": 34, "1 eV": 32, "1.25 eV": 33, "1.5 eV": 26, "2 eV": 21, "3 eV": 9.7, "5 eV": 6.2}, "plasmonic_quality_−ε1/ε2_at_633_nm": 0.23, "colour_CIELAB": {"L*": 82, "a*": -1, "b*": 3, "C*": 3}, "sunlight_absorbed_by_an_opaque_piece_percent": 39, "daylight_through_a_10_nm_film_percent": 23, "width_of_hyperbolic_range_eV": 0.0, "absorption_of_a_small_sphere_in_water_um2_per_um3": {"400 to 700 nm": 19, "700 to 1350 nm": 4.8}, "mean_interband_ε2_from_800_to_2500_nm": 33}, "structure": {"cell": {"a": 17.206, "b": 3.996, "c": 7.462, "beta": 103.93}, "sites": [["Pd", "4i", 0.1642, 0, 0.0961], ["Pd", "4i", 0.4957, 0, 0.753], ["Sn", "2a", 0, 0, 0], ["Te", "2c", 0, 0, 0.5], ["Te", "4i", 0.3364, 0, 0.6703], ["Te", "4i", 0.3433, 0, 0.1436]], "relaxed_in": "r²SCAN+rVV10", "starting_structure": "a calculated one from the Alexandria database"}, "ground_state": {"method": "r²SCAN+rVV10", "program": "dft", "energy_above_hull_meV_per_atom": 100, "magnetic_order": "none"}, "notes_on_the_results": {"notes": ["The free electrons' plasma energy is 3.71 eV (4.7 along b, 3.6 at 7° from c and 2.5 nearly perpendicular to the bc plane). The plasmon is given for light polarised in the direction in which the crystal conducts best. That polarisation's ε₁ first rises through zero at 1.10 eV, but with an ε₂ of 32 that is too damped to count as a plasmon. The lowest zero that is sharp, or has little loss, is the plasmon at 16.58 eV.", "Up to 8 eV, the mean ε₂ of the transitions between bands has a local peak of 6.7 at 4.8 eV. For light polarised in the direction in which the crystal conducts best, the ε₂ of the transitions between bands is already over 1 at 0.3 eV, the lowest energy that is looked at, so no onset is given. A clear window, in which it stays under 1 just above the plasmon, is looked for only where the plasmon lies under 5 eV.", "At 633 nm, depending on the polarisation, the reflectance runs from 58 to 62%, a contrast of 4 points.", "Between 0.5 and 5 eV, a small sphere of it in water absorbs with its most prominent peak at 3.88 eV, where its cross-section for each volume is 69 μm² per μm³ and ε is −1.7 + 4.9i for the polarisation that absorbs most. The sphere's plasmon needs ε₁ near −3.5 and a small ε₂.", "From 0.39 eV to 1.76 eV, ε₁ is negative for one polarisation and positive for another, and that is the widest of several such stretches. But to count as hyperbolic it has to be larger in size than ε₂ in both, and no such range is 0.05 eV wide. Within that stretch it comes nearest at 0.78 eV, where ε is −13 + 33i along b and 13 + 32i nearly perpendicular to the bc plane."]}, "run_times": {"this_property": ["r²SCAN+rVV10 single point with independent-particle optics (10 atoms, 270 k-points, 175 bands, k·p interpolation between the k-points): 1.7 min on 16 vCPUs (Intel Xeon)."]}}